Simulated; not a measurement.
{"what": "Decomposition of cyclo[C(O)CH2CHCHCHCHCHCH] in the gas", "formula": "C8H8O", "about": "The first step by which one uncharged molecule falls into two, in the gas, which competes with atomic layer deposition. Routes of several steps, chains of radicals, reactions between molecules and those on surfaces weren't searched, and any of them can be far faster. The molecule is a precursor, a co-reactant or a possible by-product of a cycle that deposits a conductor, and may never have been made. Formulas show which atoms are joined, and no multiple bonds.", "method": {"program": "The DFT code, in Gaussian basis sets, with all electrons and scalar relativity (X2C), but for the values that are marked as in plane waves.", "search": "The learned potential OrbMol-v2 searched each species' shapes, conformers and spins. It also ranked the breaking of every bond outside a ring, and the usual eliminations, in which an atom or group moves through a ring of up to six to another that then leaves. It sought the saddles of up to six with low products. DFT followed the loss of each ligand from a metal, and what the potential found likeliest of the rest. Retro-ene steps, those that break two bonds of a ring, and most within one alkyl group weren't searched.", "structures": "The lowest few forms of each low spin, and the saddles, were relaxed in PBE0-D3(BJ), which also gave the harmonic vibrations. That used x2c-TZVPPall on C and H, and the energies' basis on other atoms.", "energies": "Single points on those structures, each with a search for lower electronic states, in x2c-TZVPPall (quadruple zeta from K on) with added diffuse functions, and with no counterpoise correction. Open shells are unrestricted, and so is a singlet where that lowers it. Each species has the spin that is lowest in ωB97M-V, which is the main method, and a saddle has the molecule's. ωB97M(2) is a double hybrid, which can fail badly for a partly filled d shell.", "CCSD(T)": "On restricted Hartree–Fock orbitals, in x2c-TZVPPall, plus MP2's change on going to x2c-QZVPPall with added diffuse functions. Hf to Hg instead have cc-pwCVTZ-PP and cc-pwCVQZ-PP, with core potentials. The valence is correlated, with any shells just under it. It isn't extrapolated to a complete basis.", "plane_waves": "Four functionals that are used on metals' surfaces are shown for comparison, and enter no rate. They are PAW single points on the same structures and spins, with 10 Å or more between periodic images, and cutoffs centred on 510 or 570 eV. RPBE has no dispersion, and optB88-vdW is close kin to rev-vdW-DF2, so their agreement shows little.", "thermal_terms": "An ideal gas of rigid rotors with unscaled harmonic vibrations, in one conformer. The entropy of modes under about 100 cm⁻¹ is damped by Grimme's formula. All the methods share these terms, and the spin–orbit shift.", "charges_and_bond_orders": "Intrinsic charges come from the DFT code's own form of intrinsic atomic orbitals, and bond orders are Wiberg–Mayer indices in similar orbitals.", "rates": "A channel with a saddle has transition-state theory's rate, with no tunnelling. One without is a rough ceiling, as no path was calculated: the equilibrium constant, times the rate at which its products would rejoin at every collision of hard spheres 5 Å across. That ceiling and kT/h cap every channel. A barrier to rejoining, a change of spin or the need to line up can make the real rate lower by powers of ten. Each is then slowed to 100 Pa of N2 by Lindemann and Hinshelwood's formula, with strong collisions and harmonic states. They're forward rates alone, and an error of 10 kJ/mol changes one 8-fold at 300 °C. The shared entropies' error can be tenfold too, and isn't in the spread."}, "check_against_measurements": "On 36 measured main-group bond enthalpies (nearly all to H, halogens or alkyls, and none of them to Ga or In), ωB97M-V is off by a mean of 10 kJ/mol (3.1%), and passes the marks that were set beforehand. Against 5 measured rates of silanes' and aluminium alkyls' eliminations at high pressure, the rates were off by a mean factor of 18.1 in ωB97M-V, 19.8 in PBE0-D3(BJ) and 86.0 in r²SCAN-D4. As free-energy barriers, in ωB97M-V, 8 differences between them of over 0.2 eV (0.68 on average) were 29% off, and 100% had the right sign. So ωB97M-V missed our pass mark (tenfold, with differences under 50% off and 85% right in sign). No transition metal's rate was checked, nor the slowing at low pressure.", "searched": {"starts_of_the_molecule": 16, "channels_ranked_by_the_learned_potential": 8, "saddles_sought": 0, "saddles_that_it_found": 0}, "doubts": ["A molecule with a ring or a multiple bond often falls apart fastest by a shift of hydrogen, a retro-ene step or its ring's opening, which the total lacks.", "Some of these results are doubtful; see the notes after them."], "channels": [{"reaction": "cyclo[C(O)CH2CHCHCHCHCHCH] → cyclo[C(O)CHCHCHCHCHCHCH] + H", "how": "a covalent bond breaks", "products_less_the_molecule": {"enthalpy_at_298_K_kJ_per_mol": {"ωB97M-V": 368.4, "PBE0-D3(BJ)": 343.7, "r²SCAN-D4": 334.9, "ωB97M(2)": 372.5, "CCSD(T)": 368.1}, "agreement": "They agree on its sign, and span 38 kJ/mol, or 10% of ωB97M-V's.", "the_same_in_plane_waves": {"rev-vdW-DF2": 350.2, "r²SCAN+rVV10": 336.2, "optB88-vdW": 346.1, "RPBE": 318.5}, "PBE0-D3(BJ)_entropy_at_298_K_and_1_bar_J_per_mol_K": 116}, "ceiling_on_the_forward_rate_at_300_°C": {"log10_per_s_in_100_Pa_of_N2": {"ωB97M-V": -16.9, "PBE0-D3(BJ)": -14.7, "r²SCAN-D4": -13.9, "ωB97M(2)": -17.3, "CCSD(T)": -16.9}, "in_ωB97M-V": {"at_high_pressure": {"log10_per_s": -16.9, "Arrhenius_energy_kJ_per_mol": 368, "log10_of_the_prefactor_per_s": 16.7}, "log10_of_the_share_of_10_Pa_of_this_reactant_that_this_step_alone_would_split_at_equilibrium": -11.7}}}, {"reaction": "cyclo[C(O)CH2CHCHCHCHCHCH] → cyclo[C(O)CH2CHCHCHCHCCH] + H", "how": "a covalent bond breaks", "products_less_the_molecule": {"enthalpy_at_298_K_kJ_per_mol": {"ωB97M-V": 408.5, "PBE0-D3(BJ)": 393.3, "r²SCAN-D4": 382.4, "ωB97M(2)": 414.1, "CCSD(T)": 411.7}, "agreement": "They agree on its sign, and span 32 kJ/mol, or 8% of ωB97M-V's.", "the_same_in_plane_waves": {"rev-vdW-DF2": 392.8, "r²SCAN+rVV10": 382.1, "optB88-vdW": 390.6, "RPBE": 372.8}, "PBE0-D3(BJ)_entropy_at_298_K_and_1_bar_J_per_mol_K": 123}, "ceiling_on_the_forward_rate_at_300_°C": {"log10_per_s_in_100_Pa_of_N2": {"ωB97M-V": -20.1, "PBE0-D3(BJ)": -18.7, "r²SCAN-D4": -17.7, "ωB97M(2)": -20.6, "CCSD(T)": -20.4}, "in_ωB97M-V": {"at_high_pressure": {"log10_per_s": -20.1, "Arrhenius_energy_kJ_per_mol": 412, "log10_of_the_prefactor_per_s": 17.5}, "log10_of_the_share_of_10_Pa_of_this_reactant_that_this_step_alone_would_split_at_equilibrium": -13.3}}}], "these_channels_together": {"conditions": "10 Pa of the vapour in 100 Pa of N2. In ωB97M-V at 300 °C the fastest is cyclo[C(O)CH2CHCHCHCHCHCH] → cyclo[C(O)CHCHCHCHCHCHCH] + H, which has only a ceiling. It's for single molecules, with no oligomer counted.", "fastest_of_them_at_300_°C": "the same in every method", "log10_of_the_ceiling_on_the_forward_rate_per_s": {"100 °C": {"ωB97M-V": -34.9, "PBE0-D3(BJ)": -31.4, "r²SCAN-D4": -30.2, "ωB97M(2)": -35.5, "CCSD(T)": -34.8}, "200 °C": {"ωB97M-V": -24.0, "PBE0-D3(BJ)": -21.3, "r²SCAN-D4": -20.3, "ωB97M(2)": -24.5, "CCSD(T)": -24.0}, "300 °C": {"ωB97M-V": -16.9, "PBE0-D3(BJ)": -14.7, "r²SCAN-D4": -13.9, "ωB97M(2)": -17.3, "CCSD(T)": -16.9}, "400 °C": {"ωB97M-V": -11.9, "PBE0-D3(BJ)": -10.0, "r²SCAN-D4": -9.3, "ωB97M(2)": -12.2, "CCSD(T)": -11.9}}, "spread_across_methods_in_powers_of_ten": {"100 °C": 5.3, "200 °C": 4.1, "300 °C": 3.4, "400 °C": 2.9}, "°C_at_which_the_ceiling_on_the_forward_rate_reaches_0.01_per_s": {"ωB97M-V": 755, "PBE0-D3(BJ)": 690, "r²SCAN-D4": 665, "ωB97M(2)": 770, "CCSD(T)": 755}, "°C_at_which_cyclo[C(O)CH2CHCHCHCHCHCH] → cyclo[C(O)CHCHCHCHCHCHCH] + H_alone_would_split_1%_of_10_Pa_of_its_reactant_at_equilibrium": {"ωB97M-V": "over 800", "PBE0-D3(BJ)": "over 800", "r²SCAN-D4": "over 800", "ωB97M(2)": "over 800", "CCSD(T)": "over 800"}}, "species": [{"species": "cyclo[C(O)CH2CHCHCHCHCHCH]", "spin_in_ωB97M-V": "singlet", "in_PBE0-D3(BJ)": {"bond_lengths_Å": {"C–O": [1.21], "C–C": [1.34, 1.35, 1.44, 1.47, 1.49, 1.51], "C–H": [1.08, 1.09]}, "dipole_moment_D": 3.88, "highest_filled_level_eV": -6.75, "orbital_gap_eV": 4.67, "zero_point_energy_kJ_per_mol": 364.4, "entropy_at_298_K_J_per_mol_K": 359, "atoms_Å": "O 0.000 0.000 0.000; C 0.828 0.641 0.612; C 1.891 -0.030 1.364; H 1.737 -1.103 1.411; C 2.897 0.478 2.104; H 3.408 -0.259 2.719; C 3.482 1.790 2.257; H 4.040 1.900 3.182; C 3.629 2.802 1.374; H 4.315 3.590 1.672; C 3.083 2.926 0.049; H 3.738 3.360 -0.702; C 1.826 2.628 -0.301; H 1.529 2.737 -1.339; C 0.787 2.153 0.651; H 1.009 2.506 1.660; H -0.209 2.470 0.347"}}, {"species": "H", "spin_in_ωB97M-V": "doublet"}, {"species": "cyclo[C(O)CHCHCHCHCHCHCH]", "spin_in_ωB97M-V": "doublet", "other_low_spins'_electronic_energies_over_it_kJ_per_mol": {"quartet": {"ωB97M-V": 224.7, "PBE0-D3(BJ)": 203.4, "r²SCAN-D4": 198.1, "ωB97M(2)": 228.7}}, "in_PBE0-D3(BJ)": {"bond_lengths_Å": {"C–O": [1.23], "C–C": [1.36, 1.39, 1.42, 1.47], "C–H": [1.08, 1.09]}, "atoms_Å": "O 0.000 0.000 0.000; C -0.910 0.817 -0.080; C -0.505 2.225 0.027; H 0.571 2.261 0.159; C -1.126 3.434 0.004; H -0.423 4.254 0.126; C -2.452 3.910 -0.136; H -2.507 4.993 -0.093; C -3.689 3.312 -0.316; H -4.496 4.036 -0.382; C -4.137 2.006 -0.430; H -5.211 1.936 -0.568; C -3.515 0.733 -0.408; H -4.243 -0.064 -0.532; C -2.252 0.251 -0.270; H -2.164 -0.830 -0.303"}}, {"species": "cyclo[C(O)CH2CHCHCHCHCCH]", "spin_in_ωB97M-V": "doublet", "in_PBE0-D3(BJ)": {"bond_lengths_Å": {"C–O": [1.21], "C–C": [1.31, 1.35, 1.36, 1.39, 1.43, 1.49, 1.5, 1.52], "C–H": [1.08, 1.09]}, "atoms_Å": "O 0.000 0.000 0.000; C -0.792 -0.867 -0.272; C -1.487 -1.665 0.769; H -1.383 -1.320 1.794; C -2.202 -2.704 0.420; C -2.902 -3.477 -0.447; H -2.834 -4.558 -0.361; C -3.789 -2.917 -1.362; H -4.569 -3.551 -1.771; C -3.756 -1.553 -1.775; H -4.699 -1.126 -2.104; C -2.663 -0.762 -1.887; H -2.824 0.263 -2.204; C -1.235 -1.162 -1.698; H -1.113 -2.231 -1.892; H -0.587 -0.595 -2.365"}}], "relaxed_again_in_plane_waves": {"method": "From the same search, relaxed in rev-vdW-DF2 with the spin held, and with vibrations by finite differences. Its entropy is harmonic, at 1 bar, with softer modes raised to 50 cm⁻¹.", "species": [{"species": "cyclo[C(O)CH2CHCHCHCHCHCH]", "in_rev-vdW-DF2": {"spin": "singlet", "entropy_at_298_K_J_per_mol_K": 359, "wavenumbers_cm⁻¹_(imaginary_as_negative)": "87 188 246 262 279 385 476 490 551 650 663 711 749 799 828 860 900 947 961 971 990 993 1044 1108 1192 1216 1222 1256 1272 1372 1400 1425 1449 1536 1598 1611 1656 2956 3017 3032 3034 3047 3058 3068 3076"}}]}, "notes_on_the_results": {"doubts": ["In PBE0-D3(BJ), cyclo[C(O)CHCHCHCHCHCHCH] has a rearranged form, with 1 C–C bond formed, that is about 77 kJ/mol lower. The values are for the intact form.", "In PBE0-D3(BJ), cyclo[C(O)CH2CHCHCHCHCCH] has a rearranged form, with 1 C–C bond formed, that is about 148 kJ/mol lower. The values are for the intact form."]}, "run_times": ["search over shapes, conformers and spins, with the learned potential OrbMol-v2, 4 runs (16 to 17 atoms): 38 to 41 s each on 4 vCPUs (AMD EPYC, Intel Xeon).", "rev-vdW-DF2 relaxations and vibrations in plane waves, in the DFT code (17 atoms): 1,098 s on 8 vCPUs (AMD EPYC).", "single points in four functionals in plane waves, in the DFT code, 5 runs (1 to 17 atoms): 71 to 400 s each on 8 vCPUs (AMD EPYC, Intel Xeon).", "PBE0-D3(BJ) relaxations and vibrations, in the DFT code, 4 runs (16 to 17 atoms): 116 to 324 s each on 8 vCPUs (AMD EPYC, Intel Xeon).", "single points in four functionals, with PBE0's charges and bond orders, in the DFT code, 4 runs (16 to 17 atoms): 135 to 737 s each on 8 vCPUs (AMD EPYC, Intel Xeon).", "survey of the ways to fall apart, with the learned potential OrbMol-v2 (17 atoms): 43 s on 4 vCPUs (AMD EPYC).", "CCSD(T) in a triple-zeta basis, and MP2 in a quadruple-zeta one, in the DFT code (17 atoms): 256 s on 16 vCPUs (AMD EPYC).", "PBE0-D3(BJ) relaxations and vibrations, in the DFT code (1 atoms): 3 s on 4 vCPUs (AMD EPYC).", "single points in four functionals, with PBE0's charges and bond orders, in the DFT code (1 atoms): 4 s on 4 vCPUs (AMD EPYC).", "CCSD(T) in a triple-zeta basis, and MP2 in a quadruple-zeta one, in the DFT code (1 atoms): 2 s on 4 vCPUs (AMD EPYC).", "CCSD(T) in a triple-zeta basis, and MP2 in a quadruple-zeta one, in the DFT code, in which at least one calculation stopped for want of memory, 2 runs (16 atoms): 264 to 495 s each on 16 vCPUs (Intel Xeon).", "CCSD(T) in a triple-zeta basis, and MP2 in a quadruple-zeta one, in the DFT code, 2 runs (16 atoms): 570 to 790 s each on 32 vCPUs (AMD EPYC)."]}